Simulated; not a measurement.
{"formula": "AcCuIO6", "space_group": "C2", "property": "effective masses", "method": {"name": "r²SCAN without spin–orbit coupling or phonons, as the bare bands' conductivity masses, averaged over each edge's carriers at 300 K", "program": "The DFT code and BoltzTraP2 26.3.1"}, "notes": ["A carrier's mass is the harmonic mean over directions.", "The distance to the next band is the least at one k-point, among the states within 0.1 eV of the edge.", "A density-of-states mass is that of one band with both spins which would hold as many carriers.", "The moments are held in their order, which a real crystal may have lost at 300 K. Another order, even of nearly the same energy, can halve or double a heavy mass.", "Coordinates of k are in the reciprocal axes of the conventional cell.", "The remaining notes are on the crystal's structure and ground state.", "r²SCAN can choose the wrong magnetic order, or give one to a crystal that really has none."], "caution": "Some of these results are doubtful; see the notes after them.", "values": {"electron_mass_mₑ": 6.7, "electron_masses_by_direction_mₑ": {"at 9° from the normal to the bc plane": 3.0, "at 9° from c": 14, "along b": 24}, "electron_density_of_states_mass_mₑ": 8.6, "effective_density_of_conduction_states_at_300_K_per_cm3": 6.3e+20, "conduction_bottom_at": "zone-boundary point k = (0.5, 0.5, −0.5)", "distance_to_the_next_conduction_band_of_its_spin_eV": 1.37, "distance_to_the_conduction_bottom_of_the_other_spin_eV": 0.71, "hole_mass_mₑ": 9.2, "hole_masses_by_direction_mₑ": {"along b": 4.5, "at 14° from a": 12, "at 14° from the normal to the ab plane": 50}, "hole_density_of_states_mass_mₑ": 6.4, "effective_density_of_valence_states_at_300_K_per_cm3": 4.1e+20, "valence_top_at": "zone-boundary point k = (0, 0, 0.5)", "distance_to_the_next_valence_band_of_its_spin_eV": 1.03, "distance_to_the_valence_top_of_the_other_spin_eV": 0.54}, "structure": {"cell": {"a": 5.191, "b": 9.274, "c": 5.312, "beta": 91.21}, "sites": [["Cu", "2a", 0, 0, 0], ["Ac", "2b", 0, 0.6649, 0.5], ["I", "2a", 0, 0.3379, 0], ["O", "4c", 0.1374, 0.1924, 0.8006], ["O", "4c", 0.1788, 0.4808, 0.8109], ["O", "4c", 0.2163, 0.8546, 0.7771]], "relaxed_in": "r²SCAN", "starting_structure": "a calculated one from the Alexandria database"}, "ground_state": {"method": "r²SCAN", "program": "dft", "energy_above_hull_meV_per_atom": 0, "magnetic_order": "ferromagnetic", "kind_of_order_is_decided_in_this_method": false}, "notes_on_the_results": {"notes": ["HSE06 puts the conduction bottom at Γ, so the electrons' masses may differ from these.", "HSE06 puts the valence top at Γ, so the holes' masses may differ from these.", "The gap of these bands, 0.93 eV, is well under HSE06's, 3.50, but HSE06 can overstate the gaps of such compounds, so either may be the nearer.", "The remaining notes are on the crystal's structure and ground state.", "The crystal's relaxation began in space group P312 with 9 atoms in the primitive cell, and didn't keep that symmetry.", "The magnetic order is undecided, since the lowest states are too close to rank with confidence.", "Without a U, the gap in r²SCAN of a compound with moments on an open d shell can be several times too narrow."], "on_the_method": {"known_error": "We have no test on magnets or on bands as narrow as its electrons' and holes', whose masses depend strongly on the functional, and whose real carriers often hop as small polarons."}}, "run_times": {"this_property": ["r²SCAN single point with band energies, 5 runs (9 atoms, 300 k-points, spin-polarised): from 32 s (bands at 1 k-point) to 2.5 min (bands at 320 k-points) on 16 vCPUs, summing to 5.2 min.", "BoltzTraP2, band interpolation and Boltzmann transport (9 atoms, 2 bands, 396 irreducible k-points): 3 s on 4 vCPUs (AMD EPYC).", "Together these used 83 vCPU-minutes."]}}